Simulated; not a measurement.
{"formula": "Ba6PdPt2", "space_group": "P-31m", "property": "relaxed structure and formation energy", "method": {"name": "r²SCAN+rVV10", "program": "our DFT code", "known_error": "On layered crystals in our tests, it missed measured formation enthalpies by 0.08 eV per atom and volumes by 1.9% on average. Its competing phases and elements may have used one too. Put on one zero, their energies agreed within 0.13 meV per atom in nine of ten, but about one magnetic run in fifty ended in another state."}, "notes": ["A learned potential took the relaxation's first steps, and DFT finished it. No distortion of lower symmetry was looked for, except any that an order of spins or orbitals brings, so the crystal may be unstable against one.", "The values with spin–orbit coupling rest on a further run, with no atom moved. All the others leave it out. In our tests on six compounds, our DFT code and VASP differed by 0.01 eV per atom on average in the coupling's effect on the formation energy.", "The hull is built from a list of measured and predicted phases of these elements, in the same method. Most of those were relaxed by a learned potential and then loosely by DFT, which in a few left the potential's cell as it was.", "In our tests the cohesive energies of 22 transition metals missed by 0.4 eV per atom on average, and a compound carries its elements' errors in proportion.", "The states at the Fermi level are averaged over about 0.1 eV.", "The formation energy is relative to bcc Ba, fcc Pd (ferromagnetic in r²SCAN+rVV10, unlike the real metal; the moments lower that metal by about 10 meV per Pd atom) and fcc Pt.", "Our list of phases has no other structure of this formula, so none was compared."], "values": {"formation_energy_eV_per_atom": -0.583, "energy_above_hull_meV_per_atom": 4, "cohesive_energy_eV_per_atom": 3.92, "band_gap_eV": 0.0, "states_at_fermi_level_per_eV_per_atom": 0.46, "unenhanced_sommerfeld_coefficient_mJ_per_K2_per_mol_of_atoms": 1.09, "density_g_per_cm3": 5.45, "volume_Å3_per_atom": 44.74, "magnetic_order": "none", "formation_energy_with_spin_orbit_eV_per_atom": -0.549, "band_gap_with_spin_orbit_eV": 0.0, "states_at_fermi_level_with_spin_orbit_per_eV_per_atom": 0.47, "dimensions_of_bonding": 2, "is_polar": false, "nearest_neighbours_Å": {"Ba–Pt": 3.11, "Ba–Pd": 3.15}, "neighbours": {"Ba": "2 Pt at 3.11 Å and 1 Pd at 3.15 Å", "Pd": "6 Ba at 3.15 Å [octahedron, angles 86 to 94°]", "Pt": "6 Ba at 3.11 Å [octahedron, angles 86 to 93°]"}, "lowest_mixture_of_other_formulas": [{"formula": "Ba2Pt", "space_group": "R-3m", "share_of_atoms": 0.5, "formation_energy_eV_per_atom": -0.668, "structure_is_from": "Alexandria"}, {"formula": "Ba3Pd2", "space_group": "R-3", "share_of_atoms": 0.278, "formation_energy_eV_per_atom": -0.483, "structure_is_by_analogy": true}, {"formula": "Ba3Pt", "space_group": "R-3", "share_of_atoms": 0.222, "formation_energy_eV_per_atom": -0.534, "structure_is_from": "our own calculations"}], "energy_above_that_mixture_meV_per_atom": 4}, "structure": {"cell": {"a": 7.867, "c": 7.513}, "sites": [["Ba", "6k", 0.3369, 0, 0.2257], ["Pd", "1a", 0, 0, 0], ["Pt", "2c", "1/3", "2/3", 0]], "relaxed_in": "r²SCAN+rVV10", "before_relaxation": {"source": "a calculated one from the Alexandria database", "space_group": "P-31m", "cell": {"a": 8.04, "c": 7.473}, "sites": [["Ba", "6k", 0.3372, 0, 0.2274], ["Pd", "1a", 0, 0, 0], ["Pt", "2c", "1/3", "2/3", 0]]}}, "notes_on_the_results": {"notes": ["The strongest bonds, judged by their lengths, form layers, and the shortest contact between those is Ba–Ba at 4.85 Å.", "The relaxed crystal is itself among the listed phases, one from Alexandria.", "No lower state came from starting with parallel spins."]}, "run_times": {"relaxation_and_ground_state": ["The learned potential PET-MAD, first guess at the structure, which DFT may not use (9 atoms): 12 s on 4 vCPUs (Intel Xeon).", "Our DFT code, r²SCAN+rVV10 single point, 4 runs (9 atoms): from 12 s (96 k-points, light settings) to 28 s (96 k-points, spin-polarised, light settings) on 4 vCPUs (AMD EPYC), summing to 91 s.", "Our DFT code, r²SCAN+rVV10 relaxation, 2 runs (9 atoms): 12 s (5×5×5 k-mesh, 5 steps) and 16 s (7×7×7 k-mesh, 4 steps) on 16 vCPUs (AMD EPYC).", "Our DFT code, r²SCAN+rVV10 single point with band energies (9 atoms, 150 k-points, bands at 106 k-points): 15 s on 16 vCPUs (AMD EPYC).", "Our DFT code, r²SCAN+rVV10 single point with density of states (9 atoms, 4×4×4 k-mesh, 8×8×8 k-mesh for the density of states): 11 s on 16 vCPUs (AMD EPYC).", "Our DFT code, r²SCAN+rVV10+SOC single point with density of states (9 atoms, 4×4×4 k-mesh, 8×8×8 k-mesh for the density of states): 30 s on 16 vCPUs (AMD EPYC).", "Together these used 29 vCPU-minutes."]}}